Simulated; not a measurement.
{"material": "amorphous Si₆₃La₃₇ oxynitride with 22% N", "family": "silicate glasses and oxynitrides", "design": {"base": "Si", "second": "La", "second_percent": 37, "third": null, "third_percent": 0, "fourth": null, "fourth_percent": 0, "nitrogen": 22}, "nominal_atomic_percent": {"La": 14.04, "N": 13.65, "O": 48.4, "Si": 23.91}, "method": "One cell of this glass, which learned potentials quenched from the melt and DFT then relaxed. One cell's values scatter about the glass's. Springs kept the hot anions from pairing. So fast a quench leaves more disorder than a real glass has, and the composition may really crystallise or unmix. VASP then calculated the cells in r²SCAN+rVV10 at one k-point, without spin. A cell counts as relaxed if no force is over 0.15 eV/Å. A learned potential proposes how the ions follow a strain or a field, and directions in which it slides are pinned. That can leave one cell's modulus a fifth too high. The moduli are Voigt's averages, an upper bound. Neighbours are counted within 1.32 times the cation's usual distance to its three nearest anions, and their means are over the cations. The mean bond length averages each kind of bond's median. The formation energy is from the elements' crystals and molecules, whose runs had their own cutoff and k-meshes, with no correction. The electrons' responses are plain r²SCAN's. The spectrum is of independent electrons on a finer mesh, with the empty bands raised by HSE06's shift. Tauc's line is fitted where α is 30,000 to 200,000 per cm, and no gap is given where it ends well below the cells' lowest transitions. The index is at 633 nm, from ε∞ in a finite field, with that spectrum's dispersion.", "check_against_measurements": {"summary": "Against measurements on dense films and bulk glasses of oxides and oxynitrides, this method's mean error, and its root-mean-square error in a change, were: density 1% low and 5% (45 cases); Young's modulus 18% low and 21% (29 cases); index 1% high and 3% (34 cases); dielectric constant κ 3% low and 37% (76 cases); Tauc gap 13% low and 23% (31 cases, and 1 with no value). Over amorphous materials of all sorts, they were 1% high and 2% for 50 bond lengths, and 1% high and 13% for 53 coordination numbers. No formation energy or thermal conductivity was compared.", "properties": {"density": {"bar": "met", "least_change_taken_as_resolved": "12%"}, "Young's modulus": {"bar": "missed, with an error in a change of 21% (23% among films), against a bar of 11% and 64% for predicting no change", "least_change_taken_as_resolved": "26%"}, "refractive index": {"bar": "missed, with an error in a change of 4.1% among films, against a bar of 3.5% and 19% for predicting no change", "least_change_taken_as_resolved": "7%"}, "dielectric constant κ": {"bar": "missed, with an error in a change of 37% (45% among films), against a bar of 15% and 90% for predicting no change", "least_change_taken_as_resolved": "45%"}, "Tauc gap": {"bar": "missed, with an error in a change of 23%, against a bar of 9% and 39% for predicting no change", "least_change_taken_as_resolved": "26%"}, "mean bond length": {"bar": "missed, with an error in a change of 2.7% among films, against a bar of 2% and 22% for predicting no change", "least_change_taken_as_resolved": "4%"}, "mean coordination number": {"bar": "missed, with an error in a change of 13% (15% among films), against a bar of 10% and 69% for predicting no change", "least_change_taken_as_resolved": "17%"}}}, "atoms_in_the_cell": {"La": 14, "N": 14, "O": 48, "Si": 24}, "density_g_per_cm3": 4.33, "youngs_modulus_gpa": 97.692, "mean_coordination": 5.263, "mean_bond_length_angstrom": 2.138, "formation_energy_ev_per_atom": -2.864, "static_dielectric_constant": 12.886, "refractive_index": 1.863, "tauc_gap_ev": 4.892, "bulk_modulus_gpa": 78.31, "shear_modulus_gpa": 37.804, "electronic_dielectric_constant": 3.391, "hse06_gap_between_levels_at_gamma_ev": 4.796, "failures": [], "structure_from_the_learned_potential": {"cubic_cell_side_angstrom": 11.122, "positions_angstrom": {"La": [[10.168, 8.325, 3.18], [4.635, 8.725, 6.233], [8.358, 5.204, 1.408], [2.575, 3.635, 5.094], [1.874, 10.956, 3.804], [3.71, 0.589, 0.535], [1.416, 4.812, 0.567], [7.095, 10.937, 9.946], [6.547, 7.278, 9.571], [10.962, 10.48, 7.926], [9.375, 5.783, 6.284], [6.283, 3.378, 4.231], [1.877, 6.463, 7.951], [9.697, 2.688, 9.938]], "N": [[9.995, 1.298, 6.187], [3.149, 2.374, 8.2], [4.649, 0.735, 6.521], [1.207, 4.091, 3.154], [9.209, 3.392, 7.424], [0.247, 6.443, 4.715], [1.76, 2.146, 10.72], [2.515, 10.61, 7.907], [10.759, 2.817, 1.278], [7.806, 7.434, 2.26], [3.149, 6.873, 5.279], [0.018, 9.111, 0.987], [5.783, 7.242, 4.61], [0.4, 2.021, 8.303]], "O": [[1.616, 0.857, 1.812], [9.902, 4.17, 3.608], [4.491, 4.808, 4.046], [3.315, 4.862, 7.115], [3.999, 10.282, 4.571], [7.193, 1.682, 6.428], [7.031, 3.092, 2.113], [8.697, 6.984, 10.248], [10.068, 4.907, 10.587], [2.143, 7.516, 0.97], [7.599, 7.251, 7.255], [10.638, 0.504, 0.094], [3.703, 8.114, 8.444], [8.605, 0.152, 4.07], [7.467, 5.291, 3.772], [2.097, 1.253, 5.864], [6.162, 0.679, 4.273], [9.573, 9.801, 9.826], [7.707, 2.219, 10.879], [3.996, 1.868, 3.999], [6.014, 0.712, 0.98], [1.735, 9.097, 9.898], [8.591, 7.436, 4.739], [5.338, 3.274, 6.94], [3.891, 7.088, 2.704], [1.702, 8.382, 3.545], [1.247, 8.286, 6.367], [8.69, 9.945, 1.216], [10.897, 10.313, 4.573], [4.849, 4.496, 9.226], [7.025, 9.63, 5.588], [6.7, 9.379, 8.121], [0.452, 3.891, 6.144], [6.781, 9.735, 2.895], [8.733, 0.9, 8.49], [10.706, 6.14, 2.132], [5.134, 2.97, 0.297], [6.569, 8.855, 0.194], [10.464, 6.306, 8.225], [4.231, 10.194, 10.05], [6.333, 5.37, 0.007], [5.921, 1.412, 8.831], [10.881, 1.624, 3.741], [1.602, 4.379, 9.267], [9.275, 9.366, 6.936], [3.227, 9.735, 1.945], [0.418, 6.963, 10.368], [3.624, 5.118, 0.335]], "Si": [[2.853, 8.224, 2.269], [10.8, 2.75, 6.952], [7.276, 6.939, 3.877], [7.773, 8.869, 6.958], [6.524, 2.234, 0.836], [10.048, 0.558, 4.681], [0.651, 1.556, 0.724], [4.628, 0.624, 4.819], [3.009, 0.912, 7.193], [4.965, 4.518, 10.884], [0.05, 5.328, 3.478], [7.382, 8.931, 1.587], [8.639, 1.802, 7.152], [7.177, 10.537, 4.225], [1.599, 7.466, 5.019], [3.129, 9.558, 9.061], [4.37, 6.445, 4.153], [4.13, 3.775, 7.962], [1.711, 2.731, 9.126], [10.952, 3.036, 2.916], [5.792, 1.706, 7.302], [1.054, 8.28, 0.026], [10.024, 10.077, 0.216], [10.091, 6.329, 9.799]]}}, "structure_relaxed_by_dft": {"cubic_cell_side_angstrom": 11.117, "positions_angstrom": {"La": [[10.138, 8.348, 3.172], [4.631, 8.735, 6.25], [8.366, 5.173, 1.416], [2.577, 3.615, 5.079], [1.888, 10.945, 3.776], [3.728, 0.602, 0.533], [1.398, 4.826, 0.567], [7.135, 10.912, 9.941], [6.493, 7.246, 9.562], [10.986, 10.464, 7.871], [9.335, 5.765, 6.243], [6.273, 3.388, 4.259], [1.863, 6.446, 7.932], [9.727, 2.677, 9.912]], "N": [[9.987, 1.313, 6.154], [3.159, 2.376, 8.189], [4.655, 0.762, 6.506], [1.21, 4.121, 3.158], [9.214, 3.388, 7.417], [0.221, 6.468, 4.728], [1.745, 2.119, 10.689], [2.541, 10.587, 7.887], [10.79, 2.878, 1.268], [7.78, 7.392, 2.265], [3.125, 6.884, 5.294], [0.049, 9.125, 1.009], [5.762, 7.253, 4.617], [0.415, 2.016, 8.264]], "O": [[1.661, 0.928, 1.831], [9.892, 4.185, 3.609], [4.481, 4.81, 4.07], [3.316, 4.861, 7.099], [3.996, 10.278, 4.574], [7.194, 1.69, 6.403], [7.03, 3.088, 2.138], [8.667, 7.008, 10.211], [10.011, 4.908, 10.572], [2.153, 7.502, 0.942], [7.552, 7.23, 7.241], [10.601, 0.531, 0.199], [3.714, 8.094, 8.454], [8.625, 0.095, 4.048], [7.478, 5.288, 3.873], [2.097, 1.232, 5.854], [6.176, 0.673, 4.257], [9.621, 9.84, 9.831], [7.752, 2.257, 10.895], [3.995, 1.862, 3.979], [6.05, 0.7, 0.967], [1.711, 9.074, 9.864], [8.565, 7.479, 4.744], [5.368, 3.295, 6.965], [3.878, 7.081, 2.708], [1.687, 8.377, 3.531], [1.23, 8.308, 6.384], [8.691, 9.892, 1.222], [10.925, 10.307, 4.579], [4.815, 4.521, 9.241], [7.012, 9.631, 5.597], [6.696, 9.369, 8.126], [0.458, 3.904, 6.121], [6.776, 9.699, 2.892], [8.733, 0.89, 8.465], [10.699, 6.156, 2.129], [5.157, 2.947, 0.286], [6.551, 8.838, 0.189], [10.442, 6.278, 8.2], [4.206, 10.182, 10.07], [6.329, 5.353, 0.023], [5.947, 1.399, 8.833], [10.871, 1.622, 3.706], [1.589, 4.374, 9.259], [9.268, 9.338, 6.95], [3.211, 9.735, 1.929], [0.385, 6.958, 10.36], [3.614, 5.067, 0.396]], "Si": [[2.844, 8.216, 2.258], [10.8, 2.758, 6.929], [7.253, 6.943, 3.891], [7.762, 8.849, 6.956], [6.553, 2.229, 0.843], [10.056, 0.551, 4.664], [0.66, 1.585, 0.743], [4.639, 0.625, 4.807], [3.02, 0.908, 7.186], [4.957, 4.502, 10.899], [0.055, 5.354, 3.486], [7.367, 8.889, 1.58], [8.64, 1.803, 7.134], [7.177, 10.512, 4.213], [1.578, 7.485, 5.024], [3.125, 9.541, 9.062], [4.349, 6.453, 4.171], [4.13, 3.784, 7.964], [1.715, 2.722, 9.106], [10.956, 3.059, 2.914], [5.805, 1.709, 7.304], [1.042, 8.269, 0.018], [10.038, 10.081, 0.243], [10.055, 6.329, 9.774]]}}, "run_times": ["melt and quench on the learned potential PET-MAD-S 1.6 (with VASP's single points, to correct its pressure), 6 runs (100 to 103 atoms): 7,328 to 10,433 s each on 4 vCPUs (AMD EPYC).", "r²SCAN+rVV10 relaxation in VASP, 6 runs (100 to 103 atoms): 514 to 1,530 s each on 16 vCPUs (AMD EPYC, Intel Xeon).", "r²SCAN response to a field in VASP, 4 runs (100 to 103 atoms): 1,833 to 2,642 s each on 16 vCPUs (AMD EPYC).", "r²SCAN+rVV10 force constants in VASP, 4 runs (100 to 103 atoms): 785 to 924 s each on 16 vCPUs (AMD EPYC).", "r²SCAN+rVV10 elastic constants in VASP, 6 runs (100 to 103 atoms): 992 to 2,170 s each on 16 vCPUs (AMD EPYC, Intel Xeon).", "HSE06 levels in VASP, 4 runs (100 to 103 atoms): 212 to 469 s each on 16 vCPUs (AMD EPYC, Intel Xeon).", "r²SCAN optical spectrum in VASP, 4 runs (100 to 103 atoms): 584 to 1,593 s each on 16 vCPUs (AMD EPYC, Intel Xeon)."]}